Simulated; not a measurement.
{"formula": "Ni5GaP", "space_group": "P4/mmm", "property": "Bader charges", "method": {"name": "r²SCAN, with Bader's analysis of the density", "program": "our DFT code", "known_error": "In our tests on over 100 crystals, our DFT code's and VASP's mean charges of an element differed by 0.01 e in the median, and by about 0.3 e at most, in perchlorates, where our DFT code's match a calculation with all the electrons."}, "notes": ["Sites are numbered by element in the order of the structure's list, and are given only where an element's atoms differ by 0.05 e or more.", "A Bader charge is not an oxidation state: in a salt it's usually smaller, and in an alloy it also counts how the atoms share the space.", "Our own script averages the atoms' charges, and gives any maximum of the density on a bond between two like atoms of a non-metal or metalloid to those atoms.", "Electrons between the atoms, as in an electride, count as an atom's unless the density has a maximum there."], "structure": {"cell": {"a": 3.576, "c": 6.159}, "sites": [["Ni", "1a", 0, 0, 0], ["Ni", "4i", 0, 0.5, 0.2882], ["Ga", "1c", 0.5, 0.5, 0], ["P", "1b", 0, 0, 0.5]], "relaxed_in": "r²SCAN", "starting_structure": "a calculated one, made by putting other elements into a structure from the Materials Project or the Crystallography Open Database and relaxing it with the learned potential PET-OMat"}, "values": {"mean_charges_e": {"Ni": -0.02, "Ga": 0.45, "P": -0.34}, "charges_of_unlike_sites_e": {"Ni1": -0.12, "Ni2": 0.0}, "mean_basin_volumes_Å3": {"Ni": 11.0, "Ga": 11.2, "P": 12.4}}, "ground_state": {"method": "r²SCAN", "program": "our DFT code", "energy_above_hull_meV_per_atom": 0, "magnetic_order": "none"}, "run_times": {"this_property": ["Our DFT code, r²SCAN single point with Bader charges (7 atoms, 1,152 k-points): 29 s on 4 vCPUs (AMD EPYC)."]}}